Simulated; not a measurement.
{"formula": "Ca5Al2Sb6", "space_group": "Pbam", "property": "point defect", "of": {"defect": "Sb vacancy", "site": ["Sb", "4h", 0.0241, 0.4002, 0.5]}, "method": {"name": "DD-RSH-CAM supercell at one k-point, with the atoms held where r²SCAN+rVV10 left them after a search in PBEsol, and corrected for its size", "program": "Our DFT code for the hybrid's energies, with VASP 6.6.1 for the search and the defect's orbitals, our DFT code for the band gap and the permittivities, and pydefect 0.10.1 for the correction", "known_error": "This sort of defect wasn't checked systematically, but donors' levels deeper than 0.1 eV were 0.4 eV from measured ones on average, and anion vacancies' 0.2 eV. Those checks against measurement, and any on this hybrid's levels in the notes, took its energies from VASP, and weren't repeated with our DFT code's, which are used here."}, "notes": ["Those differ slightly, which adds to the error of any difference between the runs, and can by itself fail a check."], "caution": "Some of these results are doubtful; see the notes after them.", "values": {"host_band_gap_eV": 0.62, "stable_charges": [1, 0, -1], "transition_levels": [{"charges": "+1/0", "above_valence_band_eV": 0.38, "below_conduction_band_eV": 0.24}, {"charges": "0/-1", "above_valence_band_eV": 0.47, "below_conduction_band_eV": 0.15}]}, "structure": {"cell": {"a": 12.033, "b": 14.018, "c": 4.456}, "sites": [["Ca", "2a", 0, 0, 0], ["Ca", "4g", 0.0922, 0.2477, 0], ["Ca", "4g", 0.1742, 0.513, 0], ["Al", "4h", 0.169, 0.7117, 0.5], ["Sb", "4g", 0.1612, 0.8212, 0], ["Sb", "4h", 0.0241, 0.4002, 0.5], ["Sb", "4h", 0.1562, 0.0939, 0.5]], "relaxed_in": "r²SCAN+rVV10", "starting_structure": "a calculated one from the Materials Project"}, "ground_state": {"method": "r²SCAN+rVV10", "program": "our DFT code", "energy_above_hull_meV_per_atom": 0, "magnetic_order": "none"}, "notes_on_the_results": {"notes": ["Charges from +3 to −1 were calculated, in a supercell of 78 atoms whose images lie 12.0 Å apart. There, at one mean-value k-point, away from Γ, VASP relaxed 13 defect structures with PBEsol, and then, with r²SCAN+rVV10, the best at each charge that the defect held. A relaxation stops, often at its first step in the second functional, once it is predicted to gain under 4 meV more in the first or 8 meV in the second, and that gain is counted. One that runs out of steps may have up to 50 meV left. The size correction (after Kumagai and Oba) uses a static permittivity of 15.3 to 18.9 by axis, from our DFT code's perturbation theory with r²SCAN. That functional gives this crystal a direct gap of only 0.39 eV, so the permittivity is a rough one, from a coarse k-mesh that avoids the points of high symmetry. Of three sites it is on the one that is lowest at a charge of +1, by 1.01 and 1.13 eV in PBEsol. Its other charges were started only there, and on another site its levels may differ.", "VASP then ran DD-RSH-CAM on four of the defect's structures and on the perfect cell, with the atoms held. Those are the states that were stable in r²SCAN or might become so, and the hybrid hasn't tested any other charge. The valence-band top is the perfect cell's highest level, moved by r²SCAN's step from its k-point to the true top, and the gap of 0.6 eV is DD-RSH-CAM's by our DFT code. These values leave out spin–orbit coupling, which narrows the ground state's gap by 0.06 eV. DD-RSH-CAM's share of exact exchange falls from 100% at short range to 8% at long range, which is the inverse of the crystal's electronic permittivity, and is half way between at 0.4 Å. Our DFT code then ran each of VASP's DD-RSH-CAM supercells again, with its own PAW files, starting from VASP's spins, and sought no other spin. The hybrid's energies and forces, the potentials for its size corrections and the perfect cell's levels are all our DFT code's. VASP's runs give only the shapes and heights of the defect's orbitals, which decide whether a state counts, and the atoms' shares of the spin.", "As the Fermi level rises through the gap, the defect's charge goes from +1 to 0, then −1. (+1/0) lies 0.38 eV above the valence-band top and 0.24 eV below the conduction-band bottom. (0/−1) lies 0.47 eV above the valence-band top and 0.15 eV below the conduction-band bottom.", "Counting from the valence-band top, the study from r²SCAN+rVV10's energies, in HSE06's gap of 0.6 eV, has (+1/0) at 0.29 eV; (0/−1) at 0.49 eV. That puts (+1/0) 0.34 eV and (0/−1) 0.14 eV below HSE06's conduction-band bottom.", "At a charge of +1, its nearest Al (at first 2.80 Å away) moves about 0.55 Å outwards, its nearest Sb (at first 2.86 Å away) moves about 0.4 Å inwards, and its 4 nearest Ca (at first 3.20 to 3.28 Å away) move about 0.05 Å outwards. At a charge of 0, with one unpaired electron and 41% of the atoms' spin on one Al and one Sb, its nearest Al (at first 2.80 Å away) moves by under 0.05 Å on average, its nearest Sb (at first 2.86 Å away) moves about 0.35 Å inwards, and its 4 nearest Ca (at first 3.20 to 3.28 Å away) move about 0.05 Å outwards. At a charge of −1, its nearest Al (at first 2.80 Å away) moves about 0.35 Å inwards, its nearest Sb (at first 2.86 Å away) moves about 0.3 Å inwards, and its 4 nearest Ca (at first 3.20 to 3.28 Å away) move about 0.05 Å inwards.", "Not every starting structure settled in the search for a distortion that traps an electron at a charge of +1, so a lower state at a charge of 0 may have been missed.", "The charge 0 is stable by only 0.04 eV, which is within this method's error, so it may not be stable at all.", "The remaining notes are on the crystal's structure and ground state.", "The ground state's band edges weren't searched for again with spin–orbit coupling, so its gap with that may be too wide.", "In r²SCAN+rVV10, a gap as narrow as this crystal's is often half the real one, or less."]}, "run_times": {"this_property": ["Our DFT code, r²SCAN DFPT permittivity and Born charges with their ground state (26 atoms, 81 k-points, 216-point k-mesh for the density and further k-points of its own for the field's response): 3.6 min on 16 vCPUs (AMD EPYC).", "Our DFT code, RPA@r²SCAN dielectric matrix at one q-point with its ground state (26 atoms, 2 k-points, 3,135 empty bands, 100 eV screening cutoff): 4.3 min on 16 vCPUs (Intel Xeon).", "Our DFT code, DD-RSH-CAM single point (26 atoms, 12 k-points): 3.6 min on 32 vCPUs (Intel Xeon).", "Our DFT code, DD-RSH-CAM's screened stand-in single point with band energies (26 atoms, 12 k-points, bands at 3 k-points): 5.0 min on 32 vCPUs (Intel Xeon).", "Our DFT code, r²SCAN single point, 2 runs (26 atoms): 22 s (12 k-points) and 56 s (81 k-points) on 4 vCPUs (Intel Xeon).", "Our DFT code, r²SCAN single point with band energies (26 atoms, 40 k-points, bands at 71 k-points): 4 s on one H100 GPU.", "Our DFT code, r²SCAN single point with band energies, 2 runs (26 atoms, 40 k-points): 28 s (bands at 12 k-points) and 73 s (bands at 7 k-points) on 4 vCPUs.", "Our DFT code, HSE06 single point with band energies (26 atoms, 12 k-points, bands at 2 k-points): 4.8 min on 32 vCPUs (Intel Xeon).", "Our DFT code, r²SCAN single point with band energies (26 atoms, 32 k-points, bands at 4 k-points): 11 s on 16 vCPUs (Intel Xeon).", "Our DFT code, r²SCAN DFPT permittivity and Born charges with their ground state (26 atoms, 12 k-points): 5.2 min on 16 vCPUs (AMD EPYC).", "Our DFT code, r²SCAN DFPT Γ-point phonons with their ground state (26 atoms, 12 k-points): 36 min on 16 vCPUs (Intel Xeon).", "pydefect, finite-size charge corrections, 21 runs: 2 to 5 s each on 4 vCPUs, summing to 54 s.", "Our DFT code, DD-RSH-CAM single point of a supercell, 5 runs (1 k-point): from 1.8 min (77 atoms) to 6.8 min (77 atoms, spin-polarised) on 4 vCPUs (Intel Xeon), summing to 22 min.", "Its runs, timed or not, include those on the perfect crystal, and the semilocal search for the defect's structures."]}}